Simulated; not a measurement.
{"formula": "Cs2ScU3O12", "space_group": "R-3m", "property": "electric field gradients and quadrupole couplings", "method": {"name": "r²SCAN", "program": "dft", "known_error": "In our tests on 74 crystals, 83 quadrupole couplings of various elements lay typically 10% from the measured ones, and within 25% four times in five, though small ones can be far off."}, "notes": ["The gradients are for atoms at rest. Vzz is the tensor's principal value of largest size. A coupling is the size of eQVzz/h, for the isotope's tabulated quadrupole moment Q (Stone, IAEA, INDC(NDS)-0833, 2021). A site's number counts its element's sites in the structure's order.", "Spin–orbit coupling is left out, which can move the gradients at and beside U. In our tests it moved some heavy elements' by next to nothing, and Bi's in Bi₂Se₃ by over half."], "caution": "Some of these results are doubtful; see the notes after them.", "structure": {"cell": {"a": 7.982, "c": 18.169}, "sites": [["Cs", "6c", 0, 0, 0.3746], ["Sc", "3a", 0, 0, 0], ["U", "9d", 0.5, 0, 0.5], ["O", "18h", 0.1257, 0.8743, 0.9358], ["O", "18h", 0.1267, 0.8733, 0.1903]], "relaxed_in": "r²SCAN", "starting_structure": "a calculated one from the Alexandria database"}, "values": {"sites": {"Cs": {"Vzz_1e21_V_per_m2": 0.83, "asymmetry": 0.0, "isotope": "133Cs", "quadrupole_coupling_size_MHz": 0.069, "highest_NQR_line_MHz": 0.015}, "Sc": {"Vzz_1e21_V_per_m2": 1.01, "asymmetry": 0.0, "Vzz_axis": "along c", "isotope": "45Sc", "quadrupole_coupling_size_MHz": 5.35, "highest_NQR_line_MHz": 1.15}, "U": {"Vzz_1e21_V_per_m2": null}, "O1": {"Vzz_1e21_V_per_m2": 4.01, "asymmetry": 0.26, "isotope": "17O", "quadrupole_coupling_size_MHz": 2.48, "highest_NQR_line_MHz": 0.735}, "O2": {"Vzz_1e21_V_per_m2": -1.64, "asymmetry": 0.44, "isotope": "17O", "quadrupole_coupling_size_MHz": 1.02, "highest_NQR_line_MHz": 0.294}}}, "ground_state": {"method": "r²SCAN", "program": "dft", "energy_above_hull_meV_per_atom": 51, "magnetic_order": "none"}, "notes_on_the_results": {"notes": ["In 10²¹ V/m², Vzz comes out as +66.2 (asymmetry 0.19) at U. That isn't given as a value, since the f shell may be partly filled, and this calculation can't be relied on for which of its orbitals are filled.", "At Cs, O1 and O2, a coarser mesh of k-points may change the gradient by up to a quarter, or by 0.04 × 10²¹ V/m² where it is small.", "The remaining notes are on the crystal's structure and ground state.", "The ground state's Fermi level lies about 0.2 eV below a gap of about 2.0 eV, with 1 hole between them for every 18 atoms.", "By the formula's charges, its anions' p bands have holes, which r²SCAN tends to spread too far. A real crystal would probably trap those, on single anions or between two, and so have a gap."]}, "run_times": {"this_property": ["r²SCAN single point with electric field gradients, 2 runs (18 atoms): 29 s (7×7×7 k-mesh) and 34 s (676 k-points) on 16 vCPUs (Intel Xeon)."]}}